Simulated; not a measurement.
{"formula": "SrRhSi2", "space_group": "P2_1/m", "property": "surface energy and work function", "of": {"face": "(1 0 -1)", "termination": "Sr, with Rh at 0.51 Å beneath it as cut"}, "method": {"name": "r²SCAN on a slab", "program": "dft", "known_error": "In our r²SCAN tests, work functions were 0.2 eV too low on average and up to 0.7 (37 faces of 16 crystals), and five elements' mean surface energies within 21% of measurement; compounds' are untested."}, "notes": ["The surface stress is rough: in our test on one face of a metal, it went from 0.8 to 1.9 N/m with the mesh and the thickness.", "The slab is bare and stoichiometric. A learned potential (PET-OMat) chose its cut and starting positions, from which r²SCAN relaxed it. A reconstruction may have been missed, and no other thickness was tried."], "values": {"surface_energy_J_per_m2": 1.09, "work_function_eV": 2.51, "tensile_surface_stress_averaged_over_directions_N_per_m": 1.0, "outer_atoms_move_out_from_slab_middle_A": {"Sr": 0.0}}, "structure": {"cell": {"a": 4.625, "b": 4.05, "c": 8.422, "beta": 101.87}, "sites": [["Sr", "2e", 0.0812, 0.25, 0.1971], ["Rh", "2e", 0.3773, 0.25, 0.6095], ["Si", "2e", 0.4719, 0.25, 0.912], ["Si", "2e", 0.8317, 0.25, 0.5124]], "relaxed_in": "r²SCAN", "starting_structure": "a calculated one from the Alexandria database", "slab": {"atoms": 24, "thickness_A": 13.1, "surface_cell": {"a": 4.05, "b": 8.73, "gamma": 90.0}}}, "ground_state": {"method": "r²SCAN", "program": "dft", "energy_above_hull_meV_per_atom": 18, "magnetic_order": "none"}, "notes_on_the_results": {"notes": ["The cut breaks 17.0 Sr–Si (3.16 to 3.29 Å), 11.3 Sr–Rh (3.37 Å), 5.7 Rh–Rh (3.11 Å), 5.7 Rh–Si (2.41 Å) and 5.7 Sr–Sr (3.83 Å) bonds per nm², for the two new faces together."]}, "run_times": {"this_property": ["The learned potential PET-OMat, first guess at the structure, which DFT may not use (8 atoms): 8 s on 4 vCPUs (Intel Xeon).", "The learned potential PET-OMat, screening and relaxations of candidate slabs, 3 runs (at most 112 atoms): from 36 s (1 face) to 3.4 min (15 faces) on 16 vCPUs (AMD EPYC), summing to 4.7 min.", "r²SCAN relaxation in a fixed cell, 2 runs (cell with vacuum): 18 s (24 atoms, 45 k-points, 5 steps) and 47 s (32 atoms, 36 k-points, 9 steps) on 16 vCPUs (AMD EPYC).", "r²SCAN relaxation in a fixed cell (24 atoms, 45 k-points, cell with vacuum, 5 steps): 40 s on 4 vCPUs (AMD EPYC 9R45).", "r²SCAN single point, 2 runs: 32 s (8 atoms, 1,470 k-points) and 80 s (24 atoms, 98 k-points, cell with vacuum) on 4 vCPUs (Intel Xeon).", "r²SCAN single point, 3 runs: from 15 s (8 atoms, 1,470 k-points) to 96 s (32 atoms, 81 k-points, cell with vacuum) on 16 vCPUs (AMD EPYC), summing to 2.1 min.", "r²SCAN single point (24 atoms, 98 k-points, cell with vacuum): 3 s on one H100 GPU.", "Together these used 2.3 vCPU-hours and 3 s of an H100.", "These runs were for 3 cuts of its faces together."]}}